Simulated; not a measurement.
{"formula": "Ti5Co6Ga", "space_group": "Immm", "property": "electric field gradients and quadrupole couplings", "method": {"name": "r²SCAN", "program": "dft", "known_error": "In our tests on 74 crystals, none a known magnet or with a U, 83 quadrupole couplings lay typically 10% from the measured ones, but small ones can be far off, and in four salts with nearly degenerate d orbitals Fe's Mössbauer splittings were mostly 1.6 to 3 times too large."}, "notes": ["The gradients are for atoms at rest. Vzz is the tensor's principal value of largest size. A coupling is the size of eQVzz/h, for the isotope's tabulated quadrupole moment Q (Stone, IAEA, INDC(NDS)-0833, 2021). A site's number counts its element's sites in the structure's order.", "The gradients are those of the magnetic state, whose order, uneven filling of the orbitals or slight distortion can give a site a gradient or an asymmetry that the structure's symmetry forbids. Where it makes a site's atoms differ, the largest is given. An NQR line leaves out the hyperfine field of that order, which would split it.", "The remaining notes are on the crystal's structure and ground state.", "r²SCAN puts the magnetic metals Cr, Fe and Co too low in energy beside many of their compounds, so one that has been made can seem unstable, most of all where that element is among its competing phases.", "r²SCAN can give a metal moments that are too large, or that the real one lacks, and can choose the wrong order."], "caution": "Some of these results are doubtful; see the notes after them.", "structure": {"cell": {"a": 4.185, "b": 5.941, "c": 12.567}, "sites": [["Ti", "2a", 0, 0, 0], ["Ti", "4i", 0, 0, 0.3393], ["Ti", "4j", 0.5, 0, 0.1684], ["Co", "4h", 0, 0.2597, 0.5], ["Co", "8l", 0, 0.2458, 0.1695], ["Ga", "2d", 0.5, 0, 0.5]], "relaxed_in": "r²SCAN", "starting_structure": "a calculated one from the Alexandria database"}, "values": {"sites": {"Ti1": {"Vzz_1e21_V_per_m2": 2.82, "asymmetry": 0.88, "isotope": "49Ti", "quadrupole_coupling_size_MHz": 16.9, "highest_NQR_line_MHz": 3.31}, "Ti2": {"Vzz_1e21_V_per_m2": -1.34, "asymmetry": 0.92, "isotope": "49Ti", "quadrupole_coupling_size_MHz": 7.97, "highest_NQR_line_MHz": 1.55}, "Ti3": {"Vzz_1e21_V_per_m2": 0.1, "asymmetry": 0.15, "isotope": "49Ti", "quadrupole_coupling_size_MHz": 0.62, "highest_NQR_line_MHz": 0.133}, "Co1": {"Vzz_1e21_V_per_m2": 1.5, "asymmetry": 0.19, "isotope": "59Co", "quadrupole_coupling_size_MHz": 15.2, "highest_NQR_line_MHz": 3.26}, "Co2": {"Vzz_1e21_V_per_m2": -0.48, "asymmetry": 0.7, "isotope": "59Co", "quadrupole_coupling_size_MHz": 4.87, "highest_NQR_line_MHz": 0.989}, "Ga": {"Vzz_1e21_V_per_m2": -1.36, "asymmetry": 0.45, "Vzz_axis": "along a", "isotope": "69Ga", "quadrupole_coupling_size_MHz": 5.6, "highest_NQR_line_MHz": 2.89}}}, "ground_state": {"method": "r²SCAN", "program": "dft", "energy_above_hull_meV_per_atom": 13, "magnetic_order": "ferromagnetic"}, "notes_on_the_results": {"notes": ["By Löwdin's projections, Ga's p orbital along the axis of Vzz holds 1.02 electrons, and the two across it 0.99 each on average. These counts move charge from anions to cations, so they compare only between sites with like neighbours, and to about 0.03 electron. In our tests an imbalance of under 0.2 electron followed the gradient poorly.", "At Ti1, Ti2, Ti3, Co1 and Co2, a coarser mesh of k-points may change the gradient by up to a quarter, or by 0.04 × 10²¹ V/m² where it is small.", "Where the asymmetry is near 1, Vzz's sign and axis say little."]}, "run_times": {"this_property": ["r²SCAN single point with electric field gradients, 2 runs (12 atoms, spin-polarised): 45 s (560 k-points) and 93 s (1,125 k-points) on 16 vCPUs (AMD EPYC).", "r²SCAN single point (12 atoms, 560 k-points, spin-polarised): 53 s on 16 vCPUs (AMD EPYC).", "Together these used 51 vCPU-minutes."]}}